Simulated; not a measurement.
{"material": "La₀.₅Y₀.₅ScO₃/Ba₀.₅Pb₀.₅GeO₃ on Ba₀.₅Pb₀.₅GeO₃(001)", "family": "junctions of perovskite oxides", "design": {"substrate": "Ba0.5Pb0.5GeO3", "face": "001", "first": "La0.5Y0.5ScO3", "second": "Ba0.5Pb0.5GeO3"}, "method": "PAW at 520 eV. Each layer is relaxed in r²SCAN as a strained bulk crystal. Its band edges are those of a dielectric-dependent hybrid, which is PBE0 with its share of exact exchange set once to the inverse of the layer's electronic permittivity in r²SCAN. r²SCAN adds the shifts from a finer k-mesh and from spin–orbit coupling. The potentials at the atoms of an r²SCAN superlattice line up the two layers, whose middles are held while the interfaces relax, and the barriers are the mean of its two interfaces'.", "check_against_measurements": {"summary": "The barrier for holes was compared with five measured junctions (Schafranek et al., 2011; Treske et al., 2015; Baniecki et al., 2017; Kim et al., 2019; Hoffmann et al., 2026), which are too few for a verdict. Two of the five are photoemission values that their authors think 0.3 and 0.4 eV too small, and two more junctions were left out since laboratories disagree. Its mean error was 0.58 eV in a value, more than the measured values' mean size of 0.34 eV, and 0.43 eV in a change between two junctions, which beats predicting no change (0.73 eV) only through one of the five. Two barriers calculated as 1.1 eV were measured as 0.16 and 0.30 eV, and one calculated as −0.54 eV as 0.15 eV. HSE06, which hadn't been chosen beforehand, did better on the same five, with 0.37 eV in a value and 0.16 eV in a change. The barrier for electrons did worse than predicting no change, with a mean error of 1.2 eV on six junctions, whose values were derived from valence offsets and gaps, or from tunnelling fits that their authors call underestimates (Kim et al., 2017 and 2019; Cho et al., 2021). Alloys and the gaps are unchecked.", "properties": {"barrier for holes": {"bar": "missed, with too few cases, an error in a change of 0.43 eV, against a bar of 0.35 and 0.73 for predicting no change, and an error in a value of 0.58 eV, against a bar of 0.17", "least_change_taken_as_resolved": "0.75 eV"}}, "failed": {"barrier for electrons": "an error in a change of 0.83 eV, against a bar of 0.13 and 0.27 for predicting no change"}}, "no_result": "A layer has next to no gap in r²SCAN, so it has no permittivity to set the hybrid by.", "run_times": ["r²SCAN relaxation of a strained layer in the DFT code, 2 runs (20 atoms): 42 to 45 s each on 16 vCPUs (AMD EPYC).", "r²SCAN bands and permittivity of a strained layer in the DFT code (20 atoms): 269 s on 16 vCPUs (Intel Xeon).", "r²SCAN relaxation of a strained layer in the DFT code, 2 runs (20 atoms): 50 to 56 s each on 16 vCPUs (AMD EPYC).", "r²SCAN bands and permittivity of a strained layer in the DFT code, with no result: 12 s on 16 vCPUs (AMD EPYC).", "r²SCAN relaxation of the superlattice (120 atoms): 872 s on 16 vCPUs (Intel Xeon)."]}